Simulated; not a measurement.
{"formula": "SrAl4", "space_group": "I4/mmm", "property": "core-level binding energy in X-ray photoemission", "of": {"line": "Al 2p3/2"}, "method": {"name": "HSE06 without the valence electrons' spin–orbit coupling, with a core electron lifted to the Fermi level on one atom in a supercell of 40 atoms, and the valence electrons relaxed (ΔSCF)", "program": "dft", "known_error": "In our tests without moments, this calculation in HSE06 missed 25 measured lines of B to Ti by 0.45 eV on average, mostly on the low side."}, "notes": ["The sites of Al are numbered as the structure lists them, and a value without a site is the mean over its atoms.", "The energies are the calculation's own, with no measured line to set their scale. In the supercell, the DFT code's search for a lower state of the electrons was off. Satellites, vibrations and surfaces are left out."], "structure": {"cell": {"a": 4.455, "c": 11.208}, "sites": [["Sr", "2a", 0, 0, 0], ["Al", "4d", 0, 0.5, 0.25], ["Al", "4e", 0, 0, 0.3833]], "relaxed_in": "r²SCAN", "starting_structure": "a calculated one from the Materials Project"}, "values": {"binding_energy_from_the_fermi_level_eV": 72.64, "binding_energy_from_the_fermi_level_by_site_eV": {"Al1": 72.81, "Al2": 72.47}, "counted_from": "the Fermi level"}, "ground_state": {"method": "r²SCAN", "program": "dft", "energy_above_hull_meV_per_atom": 0, "magnetic_order": "none"}, "notes_on_the_results": {"notes": ["The same calculation in plain r²SCAN gives a mean of 74.10 eV. Part of that difference is the core's own, and alike in all of the element's crystals."]}, "run_times": {"this_property": ["HSE06 single point (5 atoms, 256 k-points): 35 s on 16 vCPUs (AMD EPYC).", "HSE06 ΔSCF core-level binding energy from a ground state and a spin-polarised core-hole run, 2 runs (40 atoms, 32 k-points): 9.9 to 15 min each on 32 vCPUs (AMD EPYC).", "r²SCAN single point (5 atoms, 256 k-points): 5 s on 4 vCPUs (AMD EPYC).", "r²SCAN ΔSCF core-level binding energy from a ground state and a spin-polarised core-hole run, 2 runs (40 atoms, 32 k-points): 24 to 26 s each on 16 vCPUs (AMD EPYC).", "Together these used 13 vCPU-hours."]}}